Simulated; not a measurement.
{"formula": "Na2CaPd2O6", "space_group": "C2/m", "property": "relaxed structure and formation energy", "method": {"name": "r²SCAN", "program": "dft", "known_error": "On oxides and halides in our tests, it missed measured formation enthalpies by 0.07 eV per atom and volumes by 1% on average. Its competing phases and elements may have used any of our builds. Put on one zero, their energies agreed within 0.13 meV per atom in nine of ten, but about one magnetic run in fifty ended in another state."}, "notes": ["A learned potential took the relaxation's first steps, and DFT finished it. No distortion of lower symmetry was looked for, except any that an order of spins or orbitals brings, so the crystal may be unstable against one.", "The hull is built from a list of measured and predicted phases of these elements, in the same method. Most of those were relaxed by a learned potential and then loosely by DFT, which in a few left the potential's cell as it was.", "In our tests the cohesive energies of 22 transition metals missed by 0.4 eV per atom on average, and a compound carries its elements' errors in proportion.", "A label such as O1 counts that element's sites, in the structure's order.", "The formation energy is relative to bcc Na, fcc Ca, fcc Pd (ferromagnetic in r²SCAN, unlike the real metal; the moments lower that metal by about 10 meV per Pd atom) and O₂ molecules.", "Our list of phases has no other structure of this formula, so none was compared.", "In our tests on compounds of Rh, Ir, Pd, Pt or Au with oxygen or a halogen, the gap in r²SCAN was typically 30 to 50% narrower than HSE06's, which may itself be too wide."], "structure": {"cell": {"a": 5.306, "b": 9.489, "c": 5.808, "beta": 108.82}, "sites": [["Na", "4g", 0, 0.1638, 0], ["Ca", "2c", 0, 0, 0.5], ["Pd", "4h", 0, 0.3353, 0.5], ["O", "4i", 0.2933, 0, 0.2944], ["O", "8j", 0.2467, 0.1862, 0.7003]], "relaxed_in": "r²SCAN", "before_relaxation": {"source": "a calculated one from the Alexandria database", "space_group": "C2/m", "cell": {"a": 5.396, "b": 9.628, "c": 5.922, "beta": 109.1}, "sites": [["Na", "4g", 0, 0.1652, 0], ["Ca", "2c", 0, 0, 0.5], ["Pd", "4h", 0, 0.3354, 0.5], ["O", "4i", 0.2911, 0, 0.296], ["O", "8j", 0.2472, 0.1858, 0.6993]]}}, "values": {"formation_energy_eV_per_atom": -1.408, "energy_above_hull_meV_per_atom": 44, "cohesive_energy_eV_per_atom": 4.09, "band_gap_eV": 1.31, "gap_is_direct": false, "least_direct_gap_eV": 1.53, "density_g_per_cm3": 4.74, "volume_Å3_per_atom": 12.58, "magnetic_order": "none", "dimensions_of_bonding": 3, "is_polar": false, "nearest_neighbours_Å": {"Pd–O": 2.02, "Ca–O": 2.25, "Na–O": 2.31}, "neighbours": {"Na": "6 O (2 at 2.31, 2 at 2.46 and 2 at 2.50 Å) [NaO₆ octahedron, angles 74 to 104°]", "Ca": "6 O (2 at 2.25 and 4 at 2.28 Å) [CaO₆ octahedron, angles 79 to 101°]", "Pd": "6 O (2 at 2.02, 2 at 2.05 and 2 at 2.06 Å) [PdO₆ octahedron, angles 81 to 95°]", "O1": "2 Pd at 2.06 Å, 1 Ca at 2.25 Å and 2 Na at 2.46 Å", "O2": "2 Pd at 2.02 and 2.05 Å (99° apart), 1 Ca at 2.28 Å and 2 Na at 2.31 and 2.50 Å"}, "shortest_distances_of_other_pairs_Å": {"Ca–Pd": 3.08, "Pd–Pd": 3.11, "Na–Na": 3.11, "Na–Pd": 3.24, "Na–Ca": 3.29}, "lowest_mixture_of_other_formulas": [{"formula": "Na2PdO3", "space_group": "Fddd", "share_of_atoms": 0.545, "formation_energy_eV_per_atom": -1.252, "structure_is_by_analogy": true}, {"formula": "CaPdO3", "space_group": "P2_1/m", "share_of_atoms": 0.455, "formation_energy_eV_per_atom": -1.692, "structure_is_by_analogy": true}], "energy_above_that_mixture_meV_per_atom": 44}, "notes_on_the_results": {"notes": ["Through its 6 O, Na shares edges with 3 Na, 2 Ca and 4 Pd, and corners with 2 Ca and 4 Pd. Through its 6 O, Ca shares edges with 4 Na and 6 Pd, and corners with 4 Na. Through its 6 O, Pd shares edges with 4 Na, 3 Ca and 3 Pd, and corners with 4 Na.", "No moments survive from a start with parallel spins.", "The band gap is indirect, from the zone-boundary point k = (0, 1, 0) to a point near k = (0.74, 0, −0.36). The least direct gap lies at a point near k = (0.13, 1, 0.31). Here k is in the reciprocal axes of the conventional cell."]}, "run_times": {"relaxation_and_ground_state": ["The learned potential PET-MAD, first guess at the structure, which DFT may not use (11 atoms): 11 s on 4 vCPUs (Intel Xeon).", "r²SCAN single point, 2 runs (11 atoms): 8 s (80 k-points, spin-polarised) and 12 s (294 k-points) on 4 vCPUs.", "r²SCAN relaxation (11 atoms, 80 k-points, 5 steps): 14 s on 4 vCPUs (Intel Xeon).", "r²SCAN single point with band energies (11 atoms, 80 k-points, bands at 152 k-points): 11 s on 16 vCPUs (Intel Xeon).", "r²SCAN single point with band energies, 2 runs (11 atoms, 80 k-points): 6 s (bands at 32 k-points) and 10 s (bands at 27 k-points) on 4 vCPUs (AMD EPYC).", "Together these used 7.0 vCPU-minutes."]}}